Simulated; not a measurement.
{"formula": "C8H20BNaO4", "space_group": "P2_12_12", "property": "second-order optical susceptibility", "method": {"name": "r²SCAN perturbation theory to third order, for the electrons at low frequency with the ions held, on the structure from r²SCAN+rVV10", "program": "The DFT code, with our own scripts for the figures over directions", "known_error": "In our tests on 17 crystals with gaps over 1.5 eV in r²SCAN, a main entry was typically 15% from the one measured with infrared light and at worst 3 times it, in NaNO₂, and small entries were far rougher."}, "notes": ["The response has local fields but no excitons, and keeps r²SCAN's own gap, which is about 5.3 eV on its k-mesh, though a mesh can miss the band edges.", "d is half of χ⁽²⁾, in Voigt's notation with x, y and z along a, b and c. Symmetry, and Kleinman's at low frequency, gives the entries that aren't listed, and all change sign in the inverted crystal.", "A powder's d is Kurtz and Perry's root mean square over orientations, which ignores phase matching. The largest d is a size, without its sign.", "Miller's ratio is the powder's d over the cube of the mean linear susceptibility.", "The groups that contain hydrogen are held in one orientation here. In a real crystal such groups often turn or are disordered, which can average their share of the effect away.", "The remaining notes are on the crystal's structure and ground state.", "The gap in r²SCAN+rVV10 is typically 20 to 30% too narrow, by our tests."], "caution": "Some of these results are doubtful; see the notes after them.", "structure": {"cell": {"a": 7.314, "b": 14.923, "c": 5.731}, "sites": [["Na", "2a", 0, 0, 0.2377], ["H", "4c", 0.0425, 0.3021, 0.0833], ["H", "4c", 0.0773, 0.1865, 0.7308], ["H", "4c", 0.1181, 0.3743, 0.8584], ["H", "4c", 0.0826, 0.6292, 0.5438], ["H", "4c", 0.1166, 0.4533, 0.2463], ["H", "4c", 0.1252, 0.7376, 0.43], ["H", "4c", 0.2378, 0.1953, 0.341], ["H", "4c", 0.2301, 0.8724, 0.6429], ["H", "4c", 0.2683, 0.2927, 0.9747], ["H", "4c", 0.2537, 0.1163, 0.8349], ["B", "2a", 0, 0, 0.7371], ["C", "4c", 0.1596, 0.34, 0.0184], ["C", "4c", 0.1795, 0.1367, 0.6765], ["C", "4c", 0.1899, 0.6772, 0.4989], ["C", "4c", 0.227, 0.4069, 0.1969], ["O", "4c", 0.0923, 0.0617, 0.5759], ["O", "4c", 0.1251, 0.9549, 0.8992]], "relaxed_in": "r²SCAN+rVV10", "starting_structure": "a measured one from the Crystallography Open Database"}, "values": {"powder_d_pm_per_V": 0.22, "largest_d_with_pump_and_harmonic_polarised_alike_pm_per_V": 0.29, "light_polarised_for_that_d": "at θ = 55° from z and φ = 45° from x", "d_pm_per_V": {"d14": -0.26}, "refractive_indices_for_light_polarised": {"along a": 1.469, "along b": 1.466, "along c": 1.432}, "miller_ratio_pm_per_V": 0.153}, "ground_state": {"method": "r²SCAN+rVV10", "program": "dft", "energy_above_hull_meV_per_atom": 108, "magnetic_order": "none"}, "notes_on_the_results": {"notes": ["A polar vibration, at 20 cm⁻¹, is too near zero to tell whether the crystal would distort.", "The remaining notes are on the crystal's structure and ground state.", "Its volume ends 7% smaller than in the measured structure from which it began. The calculation leaves out thermal and zero-point expansion."]}, "run_times": {"this_property": ["r²SCAN DFPT Raman tensors and χ⁽²⁾ with their ground state (68 atoms, 18 k-points, 24-point k-mesh for the density and further k-points of its own for the field's response): 1.7 min on 16 vCPUs (Intel Xeon)."]}}